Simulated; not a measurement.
{"formula": "Ba4Rh", "space_group": "Cmce", "property": "plasma frequency and Fermi velocity", "method": {"name": "r²SCAN+rVV10", "program": "The DFT code and BoltzTraP2 26.3.1", "known_error": "In our tests on 28 metals, its plasma frequencies missed the measured ones by 13% in the median and were mostly too high, most of all in the magnets Fe and FeSn, at 1.7 and 2.6 times the measured."}, "notes": ["BoltzTraP2 interpolated the bands from 80 irreducible k-points. The sums over the Fermi surface are at 300 K, without spin–orbit coupling. The plasma frequency is Drude's, unscreened. All electrons are taken to have one mean free path λ, which isn't calculated. Correlations that make electrons heavier are left out.", "These are the figures of the magnetic order that is given, and can change much with that order.", "The remaining notes are on the crystal's structure and ground state.", "r²SCAN+rVV10 can give a metal moments that are too large, or that the real one lacks, and can choose the wrong order."], "caution": "The crystal's structure or ground state is in some doubt; see the notes after the results.", "values": {"plasma_frequency_eV": 1.81, "rms_fermi_velocity_1e5_m_per_s": 3.0, "resistivity_times_mean_free_path_1e-16_ohm_m2": 47.1, "lowest_plasma_frequency_eV": 1.73, "highest_plasma_frequency_eV": 1.92, "resistivity_times_mean_free_path_along_best_axis_1e-16_ohm_m2": 41.2, "resistivity_times_mean_free_path_along_worst_axis_1e-16_ohm_m2": 54.2, "spin_polarisation_of_current_percent": -14}, "structure": {"cell": {"a": 8.806, "b": 15.556, "c": 7.432}, "sites": [["Ba", "8e", 0.25, 0.0754, 0.25], ["Ba", "8f", 0, 0.1626, 0.7939], ["Rh", "4a", 0, 0, 0]], "relaxed_in": "r²SCAN+rVV10", "starting_structure": "a calculated one from the Open Quantum Materials Database"}, "ground_state": {"method": "r²SCAN+rVV10", "program": "dft", "energy_above_hull_meV_per_atom": 8, "magnetic_order": "ferromagnetic", "kind_of_order_is_decided_in_this_method": false}, "notes_on_the_results": {"notes": ["The plasma frequency is 1.92 eV along c, 1.77 along b and 1.73 along a, with a root mean square of 1.81.", "The resistivity times λ is 41.2 × 10⁻¹⁶ Ω m² along c, 47.8 along b and 54.2 along a, with a harmonic mean of 47.1.", "The mean plasma frequency is 1.18 eV for the majority spin and 1.36 eV for the minority spin, which add in squares. In these sums the two spins have 0.36 and 0.35 states per eV and atom, with root-mean-square velocities of 2.77 and 3.22 × 10⁵ m/s. With one relaxation time, the current's spin polarisation is 14%, in favour of the minority spin.", "The remaining notes are on the crystal's structure and ground state.", "The crystal lies 8 meV per atom above another structure of this formula, one built by analogy with a form of RhSn₄, in space group P3_121.", "The magnetic order is undecided, since no order with opposed spins was tried."]}, "run_times": {"this_property": ["r²SCAN+rVV10 single point with band energies, 3 runs (10 atoms, 200 k-points, spin-polarised): from 54 s (bands at 80 k-points) to 85 s (bands at 320 k-points) on 16 vCPUs (Intel Xeon), summing to 3.4 min.", "BoltzTraP2, band interpolation and Boltzmann transport, 2 runs (10 atoms, 14 bands): 3 s (36 irreducible k-points) and 3 s (80 irreducible k-points) on 4 vCPUs (AMD EPYC).", "Together these used 54 vCPU-minutes."]}}